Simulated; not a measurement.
{"formula": "Zr6VRu5", "space_group": "Immm", "property": "orbital make-up of the electronic states", "method": {"name": "r²SCAN, with Löwdin's projections of the states", "program": "our DFT code", "known_error": "In our tests on 61 crystals, our DFT code and VASP agreed within 0.05 eV on a centre and 1 point on a share nine times in ten, but another choice of orbitals often changes a share by 10 to 60% of itself, and typically moves a centre by 0.1 eV, or by 0.3 for an early metal's d and 0.7 for a metal's p."}, "notes": ["Our DFT code projects the states on free atoms' orbitals, made orthogonal by Löwdin's method, and our own script averages over energy, so counts and shares are approximate.", "A shell's centre is the mean energy of the middle 80% of its filled states, over all its element's atoms, and its marks are the means around their 10% and 90% points. Its count includes its share of the bonds, so a formally empty shell has one too.", "Energies are from the Fermi level, and states are counted down to −12 eV, or −17 for Zr 4d and V 3d. A shell may have gaps between its marks, so its centre is a mean and needn't be a level. Weight in a distant band can pull a mark far out, and the centre too.", "Densities of states are of both spins, and are converged to about 5%, except beside narrow peaks and in dips. Those at the Fermi level are averaged over about 0.1 eV, so beside a steep edge they take in its tail.", "The rest of the states lies in shells that aren't named, such as most elements' outer s, or in no orbital, as between the atoms. Most metals' empty p shells aren't projected on, so their neighbours' counts and shares take in part of that weight.", "The remaining notes are on the crystal's structure and ground state.", "r²SCAN can give a metal moments that are too large, or that the real one lacks, and can choose the wrong order."], "structure": {"cell": {"a": 4.631, "b": 6.556, "c": 13.898}, "sites": [["Zr", "4g", 0, 0.2551, 0], ["Zr", "8l", 0, 0.2475, 0.3313], ["V", "2b", 0, 0.5, 0.5], ["Ru", "2c", 0.5, 0.5, 0], ["Ru", "4i", 0, 0, 0.1648], ["Ru", "4j", 0.5, 0, 0.3326]], "relaxed_in": "r²SCAN", "starting_structure": "a calculated one from the Alexandria database"}, "values": {"filled_shells": {"Zr 4d": {"electrons_per_atom": 2.9, "centre_eV": -2.74, "lower_mark_eV": -4.3, "upper_mark_eV": -0.9}, "V 3d": {"electrons_per_atom": 3.8, "centre_eV": -1.86, "lower_mark_eV": -3.4, "upper_mark_eV": -1.0}, "Ru 4d": {"electrons_per_atom": 7.4, "centre_eV": -2.75, "lower_mark_eV": -4.1, "upper_mark_eV": -1.5}}, "states_at_the_fermi_level_per_eV_per_atom": 0.34, "mean_states_per_eV_per_atom_in_ranges_from_the_fermi_level": {"−1.5 to 0 eV": 0.58, "−0.3 to 0 eV": 0.3, "0 to 0.3 eV": 0.44, "0 to 1.5 eV": 0.98}, "shares_at_the_fermi_level_percent": {"Zr 4d": 50, "Ru 4d": 24, "V 3d": 11, "the rest": 15}, "states_at_the_fermi_level_per_eV_per_atom_of_its_element": {"Zr 4d": 0.34, "V 3d": 0.45, "Ru 4d": 0.2}}, "ground_state": {"method": "r²SCAN", "program": "our DFT code", "energy_above_hull_meV_per_atom": 4, "magnetic_order": "antiferromagnetic"}, "notes_on_the_results": {"notes": ["Within 1.5 eV of the Fermi level the density of states, per eV and atom and averaged over about 0.1 eV, is highest (1.51) at +1.35 eV. Within 1.5 eV of the Fermi level it is lowest (0.29) at −0.10 eV."]}, "run_times": {"this_property": ["Our DFT code, r²SCAN single point with density of states (24 atoms, 8×8×8 k-mesh, 15×15×15 k-mesh for the density of states, spin-polarised): 24 min on 16 vCPUs (AMD EPYC)."]}}